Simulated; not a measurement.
{"formula": "SnAs2Po4", "space_group": "R-3m", "property": "band gap", "method": {"name": "HSE06, without phonons or spin–orbit coupling, but for the values that name the coupling", "program": "dft", "known_error": "In our tests HSE06 closed several narrow gaps, of up to 0.3 eV, and an optical one of 0.75 eV. A zero can also be false where the real crystal has a lower symmetry."}, "notes": ["The calculation keeps the crystal's symmetry, so it could miss a gap that needs orbitals or charges to order, or atoms to pair.", "The remaining notes are on the crystal's structure and ground state.", "Nearly all the compounds of Po from which the hull is built are copies of like elements' compounds, so a missing competing phase is likelier than usual."], "values": {"band_gap_eV": 0.0, "band_gap_with_spin_orbit_eV": 0.0}, "structure": {"cell": {"a": 4.302, "c": 40.552}, "sites": [["As", "6c", 0, 0, 0.4284], ["Sn", "3a", 0, 0, 0], ["Po", "6c", 0, 0, 0.1337], ["Po", "6c", 0, 0, 0.2844]], "relaxed_in": "r²SCAN+rVV10", "starting_structure": "a guess, made by putting other elements into a known structure and scaling its cell"}, "ground_state": {"method": "r²SCAN+rVV10", "program": "dft", "energy_above_hull_meV_per_atom": 76, "band_gap_eV": 0.0, "band_gap_with_spin_orbit_eV": 0.0, "magnetic_order": "none"}, "notes_on_the_results": {"notes": ["The valence and conduction bands overlap, by at least 0.22 eV.", "When HSE06 is made self-consistent with spin–orbit coupling, any gap is still under 0.05 eV.", "The remaining notes are on the crystal's structure and ground state.", "Spin–orbit coupling takes the ground state's density of states at the Fermi level from 0.05 to 0.09 per eV per atom."]}, "run_times": {"this_property": ["HSE06 single point with band energies (7 atoms, 100 k-points, bands at 8 k-points): 90 s on 16 vCPUs (Intel Xeon).", "HSE06+SOC single point with band energies (7 atoms, 100 k-points, bands at 4 k-points): 13 min on 32 vCPUs (Intel Xeon).", "Together these used 7.2 vCPU-hours."]}}